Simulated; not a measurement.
{"formula": "Sr2VWO6", "space_group": "Fm-3m", "property": "effective masses", "method": {"name": "r²SCAN+U without spin–orbit coupling or phonons, as the bare bands' conductivity masses, averaged over each edge's carriers at 300 K", "program": "The DFT code and BoltzTraP2 26.3.1", "known_error": "We have no test on magnets, whose masses depend strongly on the functional and the U."}, "notes": ["The distance to the next band is the least at one k-point, among the states within 0.1 eV of the edge.", "The masses are averaged over magnetic domains.", "Spin–orbit coupling on its heavy atoms can change the masses markedly.", "The moments are held in their order, which a real crystal may have lost at 300 K. Another order, even of nearly the same energy, can halve or double a heavy mass.", "These masses can depend strongly on the U, and with the same U two codes differed by a quarter in one of our tests. Real carriers in such a crystal may hop as small polarons, which are left out.", "The remaining notes are on the crystal's structure and ground state.", "In our tests on oxides, the gap in r²SCAN with a U missed measured ones by 0.5 eV on average, and was about as often too wide as too narrow.", "r²SCAN+U can choose the wrong magnetic order, or give one to a crystal that really has none."], "caution": "Some of these results are doubtful; see the notes after them.", "values": {"electron_mass_mₑ": 0.8, "electron_density_of_states_mass_mₑ": 1.9, "effective_density_of_conduction_states_at_300_K_per_cm3": 6.6e+19, "distance_to_the_next_conduction_band_of_its_spin_eV": 0.5, "hole_mass_mₑ": 2.4, "hole_density_of_states_mass_mₑ": 4.3, "effective_density_of_valence_states_at_300_K_per_cm3": 2.2e+20, "distance_to_the_next_valence_band_of_its_spin_eV": 0.23}, "structure": {"cell": {"a": 7.925}, "sites": [["Sr", "8c", 0.25, 0.25, 0.25], ["V", "4a", 0, 0, 0], ["W", "4b", 0.5, 0.5, 0.5], ["O", "24e", 0.2569, 0, 0]], "relaxed_in": "r²SCAN+U (U = 1 eV on V and 3 eV on W)", "starting_structure": "a calculated one from the Materials Project"}, "ground_state": {"method": "r²SCAN+U", "program": "dft", "energy_above_hull_meV_per_atom": 0, "magnetic_order": "antiferromagnetic"}, "notes_on_the_results": {"notes": ["The gap of these bands, 0.49 eV, is well under HSE06's, 0.87, but HSE06 can overstate the gaps of such compounds, so either may be the nearer.", "The real crystal may be a metal, without these band edges.", "The magnetic cell is twice as large as the crystal's primitive cell. That folds the bands, so the next band can be the same one, brought from another wavevector.", "The remaining notes are on the crystal's structure and ground state.", "The lowest calculated mixture of competing phases rests on the fitted energy of W, with which that metal's compounds are usually off by 0.1 eV for each of its atoms, and seldom by over 0.3. Alloys and other metal-rich compounds of W are left out in r²SCAN+U, and one of them might lower the mixture."]}, "run_times": {"this_property": ["r²SCAN+U single point with band energies, 6 runs (20 atoms, 150 k-points, spin-polarised): from 14 s (bands at 2 k-points) to 39 s (bands at 320 k-points) on 16 vCPUs, summing to 2.5 min.", "BoltzTraP2, band interpolation and Boltzmann transport (20 atoms, 10 bands, 430 irreducible k-points): 7 s on 4 vCPUs (AMD EPYC).", "Together these used 40 vCPU-minutes."]}}